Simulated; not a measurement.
{"material": "amorphous Sb₃₇S₆₃", "family": "infrared chalcogenide glasses", "design": {"base": "S", "second": "Sb", "second_percent": 37, "third": null, "third_percent": 0, "fourth": null, "fourth_percent": 0}, "nominal_atomic_percent": {"S": 63.0, "Sb": 37.0}, "method": "One cell of this glass. A learned potential (a NEP) made a melt of about 100 atoms at 1400 K. The DFT code then cooled it on r²SCAN+rVV10's own forces, from 1200 to 300 K at 14 K/ps under 0.3 GPa, at Γ, with large-core PAW datasets, a cutoff of 300 eV, a smearing of 0.15 eV, steps of 7 fs and a loose convergence of the electrons. It then relaxed the atoms and the volume at 0 K, with its usual datasets. One cell's values scatter about the glass's. The load was chosen to bring six trial glasses near their measured densities when a learned potential cooled them. So fast a quench leaves more disorder than a real glass has, and the composition may really crystallise or unmix. The DFT code calculated the cells in r²SCAN+rVV10 at Γ, without spin. A cell counts as relaxed if no force is over 0.15 eV/Å. A learned potential proposes how the ions follow a strain or a field, and directions in which it slides are pinned. That can leave one cell's modulus a fifth too high. The moduli are Voigt's averages, an upper bound. Neighbours are counted within 0.4 Å of the sum of their covalent radii but not across four-membered rings, and their means are over the atoms. The mean bond length averages each kind of bond's median. The formation energy is from the elements' crystals, in the same build and at the same cutoff but on their own k-meshes, with no correction. The electrons' responses are plain r²SCAN's. ε∞ and the Born charges are by perturbation theory, on a shifted 2×2×2 mesh. The spectrum is the DFT code's, of independent electrons on a 2×2×2 mesh, with the empty bands raised by HSE06's shift. Tauc's line is fitted where α is 100,000 to 400,000 per cm. The index is at 1550 nm, from that spectrum alone. The index leaves out the defects' absorption, below the Tauc gap or under 0.25 eV in r²SCAN. From that cut up to the foot of the range of Tauc's fit, or to 0.2 eV above the cut if that is higher, ε₂ is capped by a curve of Tauc's form, (1 − cut/E)², which is scaled to meet the spectrum there, so that ε₂ falls to zero with no step. That shape is a choice. The cut, and the share of ε₂ that the cap keeps, are the whole glass's. A nearly gapless cell's index can be a fifth from the others'.", "check_against_measurements": "None of these values has been checked against measurements.", "atoms_in_the_cell": {"S": 62, "Sb": 36}, "density_g_per_cm3": 3.8, "youngs_modulus_gpa": null, "mean_coordination": 2.408, "mean_bond_length_angstrom": 2.452, "formation_energy_ev_per_atom": -0.197, "static_dielectric_constant": 16.354, "refractive_index": 2.624, "tauc_gap_ev": 2.115, "bulk_modulus_gpa": null, "shear_modulus_gpa": null, "electronic_dielectric_constant": 7.02, "hse06_gap_between_levels_at_gamma_ev": 2.108, "failures": [], "structure_relaxed_by_dft": {"cubic_cell_side_angstrom": 14.068, "positions_angstrom": {"S": [[11.922, 10.257, 10.557], [8.466, 7.339, 13.915], [7.918, 4.352, 9.379], [1.334, 6.916, 1.826], [3.839, 1.546, 10.953], [8.611, 1.787, 1.644], [3.762, 13.233, 0.997], [7.372, 5.41, 6.545], [1.337, 0.469, 13.156], [13.903, 2.399, 10.857], [11.052, 13.316, 1.49], [11.637, 2.585, 0.317], [2.133, 13.102, 5.013], [7.091, 4.04, 3.245], [0.752, 2.468, 4.741], [2.137, 4.101, 8.8], [9.186, 8.414, 8.948], [11.233, 6.621, 11.49], [3.094, 8.456, 13.109], [9.295, 11.608, 13.023], [11.742, 6.452, 0.867], [13.044, 8.152, 6.25], [11.941, 11.084, 4.592], [5.804, 4.349, 12.218], [3.146, 12.927, 8.672], [9.366, 3.849, 12.469], [10.268, 0.243, 4.938], [6.073, 4.133, 0.195], [3.551, 1.874, 6.518], [8.931, 9.193, 5.383], [8.8, 6.781, 3.324], [0.354, 3.766, 1.567], [5.794, 8.694, 7.438], [12.237, 0.141, 5.532], [6.465, 2.578, 4.557], [10.433, 9.66, 1.831], [3.718, 4.374, 2.992], [7.021, 12.827, 2.024], [5.189, 7.445, 1.504], [11.006, 5.079, 7.441], [4.716, 6.26, 9.6], [11.696, 4.228, 9.2], [2.607, 10.197, 2.276], [6.127, 10.938, 12.939], [13.931, 8.957, 13.681], [7.94, 1.423, 7.63], [3.951, 9.995, 10.196], [3.443, 6.171, 6.069], [11.934, 13.46, 12.118], [0.161, 12.107, 1.392], [6.733, 0.512, 12.861], [2.784, 9.776, 5.917], [5.103, 2.037, 9.463], [5.704, 9.685, 3.939], [6.375, 13.0, 9.893], [8.505, 9.261, 10.688], [8.839, 11.076, 6.238], [11.511, 3.488, 3.963], [0.101, 11.836, 7.708], [1.061, 7.316, 10.171], [12.278, 5.382, 4.059], [11.724, 0.453, 9.071]], "Sb": [[3.425, 8.047, 7.742], [7.89, 5.57, 11.494], [2.659, 5.474, 10.739], [1.333, 4.942, 3.512], [13.193, 2.024, 2.774], [13.161, 2.365, 8.498], [1.407, 13.891, 7.232], [1.756, 9.413, 11.285], [6.617, 6.24, 4.378], [9.756, 4.152, 0.787], [7.698, 2.02, 9.998], [2.891, 1.236, 4.273], [5.242, 8.833, 11.928], [5.181, 14.013, 7.858], [11.241, 8.732, 4.39], [9.709, 11.421, 10.623], [8.202, 8.712, 1.89], [11.648, 11.635, 13.847], [13.986, 6.445, 13.917], [0.056, 14.052, 11.084], [10.725, 8.185, 13.354], [11.587, 8.036, 9.524], [4.329, 4.519, 7.66], [10.032, 0.719, 13.891], [11.898, 12.634, 7.434], [8.418, 3.216, 5.924], [5.304, 11.265, 1.235], [3.702, 8.31, 3.441], [6.253, 0.979, 1.149], [3.975, 5.419, 0.793], [0.231, 9.662, 2.022], [13.177, 5.76, 6.403], [4.858, 13.366, 11.774], [1.924, 12.254, 13.765], [5.057, 10.623, 6.132], [9.698, 12.003, 4.048]]}}, "notes_on_the_results": {"why_null": "Values of youngs_modulus_gpa, bulk_modulus_gpa and shear_modulus_gpa that aren't known to be sound are left out."}, "run_times": ["melt and quench on a learned NEP in LAMMPS, and an anneal on PET-MAD-S 1.6, of which only 4 hot melts are used here, 6 runs (98 to 102 atoms): 1,258 to 1,349 s each on 4 vCPUs (AMD EPYC).", "r²SCAN+rVV10 dynamics in the DFT code, for one of a quench's four stages, 16 runs (98 to 102 atoms): 216 to 320 s each on one H100.", "r²SCAN+rVV10 relaxation, 4 runs (98 to 102 atoms): 42 to 168 s each on 8 vCPUs (AMD EPYC, Intel Xeon).", "r²SCAN optical spectrum and HSE06 levels in the DFT code, 4 runs (98 to 102 atoms): 68 to 128 s each on 16 vCPUs (AMD EPYC, Intel Xeon).", "r²SCAN+rVV10 elastic constants in the DFT code, with the ions' moves proposed by the learned potential PET-MAD-S 1.6, 4 runs (98 to 102 atoms): 133 to 246 s each on 16 vCPUs (AMD EPYC, Intel Xeon).", "r²SCAN response to a field in the DFT code, 4 runs (98 to 102 atoms): 16 to 19 s each on one H100.", "r²SCAN+rVV10 force constants in the DFT code, along moves proposed by the learned potential PET-MAD-S 1.6, 4 runs (98 to 102 atoms): 82 to 216 s each on 16 vCPUs (AMD EPYC, Intel Xeon)."]}